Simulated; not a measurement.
{"formula": "Pb2VO2F5", "space_group": "P-1", "property": "effective masses", "method": {"name": "r²SCAN without spin–orbit coupling or phonons, as the bare bands' conductivity masses, averaged over each edge's carriers at 300 K", "program": "The DFT code and BoltzTraP2 26.3.1"}, "notes": ["A carrier's mass is the harmonic mean over directions.", "The distance to the next band is the least at one k-point, among the states within 0.1 eV of the edge.", "Spin–orbit coupling on its heavy atoms can change the masses markedly.", "Coordinates of k are in the reciprocal axes of the conventional cell.", "The remaining notes are on the crystal's structure and ground state.", "In our tests on thirteen oxides of pentavalent V, the gap in r²SCAN was from 13% narrower than the measured one to 30% wider, and more often wider."], "caution": "Some of these results are doubtful; see the notes after them.", "structure": {"cell": {"a": 5.738, "b": 7.319, "c": 8.232, "alpha": 100.53, "beta": 109.45, "gamma": 109.98}, "sites": [["Pb", "2i", 0.0133, 0.241, 0.3899], ["Pb", "2i", 0.2976, 0.7892, 0.2382], ["V", "2i", 0.3907, 0.3091, 0.0929], ["O", "2i", 0.0855, 0.2336, 0.0904], ["O", "2i", 0.4697, 0.8236, 0.8021], ["F", "2i", 0.1405, 0.5981, 0.4105], ["F", "2i", 0.2678, 0.015, 0.4959], ["F", "2i", 0.2715, 0.149, 0.851], ["F", "2i", 0.2863, 0.5225, 0.9563], ["F", "2i", 0.452, 0.4489, 0.703]], "relaxed_in": "r²SCAN", "starting_structure": "a measured one from the Crystallography Open Database"}, "values": {"electron_mass_mₑ": 6.2, "electron_masses_by_direction_mₑ": {"at 16° from the normal to the ac plane": 3.3, "at 13° from [101]": 7.9, "at 17° from a": 20}, "electron_density_of_states_mass_mₑ": 8.0, "effective_density_of_conduction_states_at_300_K_per_cm3": 5.7e+20, "conduction_bottom_at": "Γ", "distance_to_the_next_conduction_band_eV": 0.05, "hole_mass_mₑ": 2.9, "hole_masses_by_direction_mₑ": {"at 16° from [1−1−1]": 2.0, "at 13° from [110]": 2.4, "at 13° from [101]": 8.7}, "hole_density_of_states_mass_mₑ": 3.5, "effective_density_of_valence_states_at_300_K_per_cm3": 1.7e+20, "valence_top_at": "zone-boundary point k = (0, 0, 0.5)", "distance_to_the_next_valence_band_eV": 0.14}, "ground_state": {"method": "r²SCAN", "program": "dft", "energy_above_hull_meV_per_atom": 0, "magnetic_order": "none"}, "notes_on_the_results": {"on_the_method": {"known_error": "We have no test on bands as narrow as its electrons', whose masses depend strongly on the functional, and whose real carriers often hop as small polarons, while in our tests the holes' masses of nine semiconductors were 13% off HSE06's."}}, "run_times": {"this_property": ["r²SCAN single point with band energies, 4 runs (20 atoms, 36 k-points): from 15 s (bands at 106 k-points) to 25 s (bands at 308 k-points) on 16 vCPUs (AMD EPYC), summing to 83 s.", "r²SCAN single point with band energies (20 atoms, 36 k-points, bands at 1 k-point): 15 s on 4 vCPUs (AMD EPYC).", "BoltzTraP2, band interpolation and Boltzmann transport (20 atoms, 6 bands, 374 irreducible k-points): 4 s on 4 vCPUs (AMD EPYC).", "Together these used 23 vCPU-minutes."]}}